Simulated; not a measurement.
{"formula": "ZrSnS4", "space_group": "Pmn2_1", "property": "electric field gradients and quadrupole couplings", "method": {"name": "r²SCAN+rVV10", "program": "dft", "known_error": "In our tests on 74 crystals, 83 quadrupole couplings of various elements lay typically 10% from the measured ones, and within 25% four times in five, though small ones can be far off."}, "notes": ["The gradients are for atoms at rest. Vzz is the tensor's principal value of largest size. A coupling is the size of eQVzz/h, for the isotope's tabulated quadrupole moment Q (Stone, IAEA, INDC(NDS)-0833, 2021). A site's number counts its element's sites in the structure's order.", "Spin–orbit coupling is left out, which can move the gradients at and beside Sn. In our tests it moved some heavy elements' by next to nothing, and Bi's in Bi₂Se₃ by over half."], "caution": "The crystal's structure or ground state is in some doubt; see the notes after the results.", "values": {"sites": {"Zr": {"Vzz_1e21_V_per_m2": 4.64, "asymmetry": 0.26, "isotope": "91Zr", "quadrupole_coupling_size_MHz": 19.7, "highest_NQR_line_MHz": 5.85}, "Sn": {"Vzz_1e21_V_per_m2": 5.28, "asymmetry": 0.16}, "S1": {"Vzz_1e21_V_per_m2": 7.07, "asymmetry": 0.08, "Vzz_axis": "towards a neighbouring Sn", "isotope": "33S", "quadrupole_coupling_size_MHz": 11.9, "highest_NQR_line_MHz": 5.94}, "S2": {"Vzz_1e21_V_per_m2": -8.97, "asymmetry": 0.59, "Vzz_axis": "towards a neighbouring Zr", "isotope": "33S", "quadrupole_coupling_size_MHz": 15.1, "highest_NQR_line_MHz": 7.96}, "S3": {"Vzz_1e21_V_per_m2": -8.93, "asymmetry": 0.6, "Vzz_axis": "towards a neighbouring Zr", "isotope": "33S", "quadrupole_coupling_size_MHz": 15.0, "highest_NQR_line_MHz": 7.94}, "S4": {"Vzz_1e21_V_per_m2": 7.16, "asymmetry": 0.07, "Vzz_axis": "towards a neighbouring Sn", "isotope": "33S", "quadrupole_coupling_size_MHz": 12.0, "highest_NQR_line_MHz": 6.01}}}, "structure": {"cell": {"a": 3.658, "b": 6.422, "c": 11.894}, "sites": [["Zr", "2a", 0, 0.0825, 0], ["Sn", "2a", 0, 0.4186, 0.4997], ["S", "2a", 0, 0.0803, 0.622], ["S", "2a", 0, 0.4213, 0.1222], ["S", "2a", 0, 0.7425, 0.8774], ["S", "2a", 0, 0.7559, 0.3775]], "relaxed_in": "r²SCAN+rVV10", "starting_structure": "a calculated one from the Open Quantum Materials Database"}, "ground_state": {"method": "r²SCAN+rVV10", "program": "dft", "energy_above_hull_meV_per_atom": 68, "magnetic_order": "none"}, "notes_on_the_results": {"notes": ["By Löwdin's projections, S2's p orbital along the axis of Vzz holds 1.68 electrons, and the two across it 1.46 each on average; S3's p orbital along the axis of Vzz holds 1.68 electrons, and the two across it 1.46 each on average; S4's p orbital along the axis of Vzz holds 1.44 electrons, and the two across it 1.60 each on average. These counts move charge from anions to cations, so they compare only between sites with like neighbours, and to about 0.03 electron. In our tests such counts followed large changes of a gradient, but not always those of about 10%.", "The remaining notes are on the crystal's structure and ground state.", "In r²SCAN+rVV10, a gap as narrow as this crystal's is often half the real one, or less."]}, "run_times": {"this_property": ["r²SCAN+rVV10 single point with electric field gradients (12 atoms, 150 k-points): 44 s on 4 vCPUs (Intel Xeon).", "r²SCAN+rVV10 single point (12 atoms, 150 k-points): 63 s on 4 vCPUs (Intel Xeon).", "Together these used 7.1 vCPU-minutes."]}}